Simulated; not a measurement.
{"what": "The passage of one Rh atom through monolayer h-BN with a four-atom hole (one B and its three neighbours).", "series": ["Metals through monolayer h-BN with a four-atom hole (one B and its three neighbours) (the metal changes)", "Rh through openings in monolayer h-BN (the opening changes)"], "method": "Plane-wave PAW DFT in our DFT code, with a smooth cutoff about 510 eV, Gaussian smearing of 0.01 eV, a dipole correction and a search for lower electronic states at each minimum and top. Structures, and every value that names no other method, are from r²SCAN+rVV10 on Γ alone, at its own lattice constant. The values of HSE06+rVV10, rev-vdW-DF2, RPBE are single points at those structures, and not their own minima or saddles. HSE06's rVV10 has our DFT code's own fitted damping. RPBE has no dispersion. The periodic cell is neutral, with one guest, and the sheet free-standing, with no substrate, metal film or field. Energies are static, with no zero-point or thermal terms, and with collinear spin and no spin–orbit coupling.", "search": "The learned potential PET-MAD-S 1.6 proposed the structures: it dropped the atom on up to ten spots of each face (or of one, where they're alike) and put it at 16 random places in the sheet, all within 3.1 Å of the defect's middle. The minima and tops given here were then relaxed in r²SCAN+rVV10, with every atom free and the cell fixed, the tops by a climbing elastic band. The atom was also dropped into the widest channel in r²SCAN+rVV10 itself. The path is the lowest over all those hops, which may be joined through copies by symmetry. Hops that looked far lower than the highest weren't climbed. No path was tried on which the atom stays behind in place of one of the sheet's, so a lower route may exist.", "lab_check": "The barriers are unchecked, as we found no measured one for a metal's passage through a known opening. Against related measurements, mostly on supported sheets or bulk crystals, r²SCAN+rVV10 missed two of our marks. Taking a top under the free atom's energy plus 0.3 eV as passable, it gave 4 of 5 reported outcomes (3 of them inferred with DFT's help), but not the only one that was blocked, Au at bilayer silica. For K on graphene it gave a binding 46% (0.46 eV) stronger, and a height just over 7% lower, than those on graphite, against marks of 25% and 7%. It met our marks on 6 bond lengths in graphene's holes (1.2% off on average; 4 are EXAFS fits of N-doped carbon powders) and on adatoms' sites and magnetism (5 of 6 right, but not Co's site).", "known_errors": "The search can miss a lower path or minimum. A second one, with other random starts and twice the effort, moved 5 of 58 random cases' barriers by over 0.1 eV: one down by 0.4 eV (53%), and four up by 8 to 14%. Another learned potential led DFT to a barrier over 0.1 eV lower in 2 of 27 (by 4 to 5%), and to such a deeper minimum in 1 of 28 (by 7% of its binding). Cells about twice as large moved 10 barriers by 0.05 eV on average (1.5% of their mean, but 45% of the smallest), and their binding energies by up to 7%, though the cases that depend most on the k-mesh weren't among them. In 4 cases VASP, on the same structures, differed by up to 0.02 eV in the barrier (at most 8%) and up to 0.13 eV in the binding energy (29% of that one).", "definitions": "A minimum counts if the guest has pulled none of the sheet's atoms from its place and lies within 3.9 Å of the defect's axis, or else only where no other was found. A landing is the lowest such one that an atom dropped from that side relaxed into, which can lie within the sheet, or at which the proposed paths stopped at over 0.5 Å from the middle on that side, if the way from there has the same top. A barrier is the path's top over that landing, so it leaves out the energy to get away again afterwards. The binding energy is the free atom's and the empty sheet's, less that of the deepest minimum that counts, which needn't lie on the path. A height is over the sheet's middle plane, as that lies about the atom. The solid metal is fcc Rh.", "empty_sheet": {"cell": "B35N33", "unstrained_lattice_constant_A": 2.499, "faces_are_alike": true, "widest_straight_channel_radius_to_the_nuclei_A": 2.35, "buckling_A": 0.0, "cell_moment_muB": {"r²SCAN+rVV10": 0.0, "HSE06+rVV10": 0.0, "rev-vdW-DF2": 0.0, "RPBE": 0.0}, "highest_filled_and_lowest_empty_level_from_the_upper_vacuum_eV": {"r²SCAN+rVV10": [-6.24, -2.05], "HSE06+rVV10": [-6.78, -1.82]}, "about": "This is the lowest form that was found from starts near the plain cut. One whose atoms have hopped to other sites could be lower.", "largest_move_as_the_opening_relaxed_A": 0.27}, "free_atom_moment_muB": {"r²SCAN+rVV10": 3.0, "HSE06+rVV10": 3.0, "rev-vdW-DF2": 3.0, "RPBE": 3.0}, "outcome": "From above the atom relaxes as far as it does from below, so no barrier was found on the way in. What holds it back is the depth of its minimum. Another drop stopped further out, at a height of 1.9 Å and 3.0 eV higher in r²SCAN+rVV10, and the hop in from there wasn't climbed. In r²SCAN+rVV10 the opening holds the atom 3.6 eV more tightly than the perfect sheet does, so getting away costs more than passing.", "energies": {"barrier_from_above_eV": {"r²SCAN+rVV10": 0.0}, "binding_energy_eV": {"r²SCAN+rVV10": 4.65, "HSE06+rVV10": 4.39, "rev-vdW-DF2": 4.74, "RPBE": 3.71}, "deepest_minimum_over_the_solid_metal_eV": {"r²SCAN+rVV10": 1.14}, "deepest_minimum_over_an_adatom_on_the_perfect_sheet_eV": {"r²SCAN+rVV10": -3.65, "HSE06+rVV10": -3.44, "rev-vdW-DF2": -3.41, "RPBE": -3.12}}, "agreement": {"binding_energy": "The 4 functionals span 1.03 eV (22% of r²SCAN+rVV10's value), and agree on the sign."}, "landing_from_above": {"height_A": 0.0, "nearest_neighbours_A": {"B": [2.04, 2.04]}, "guest_hirshfeld_moment_muB": 0.76, "guest_bader_charge_e": -0.2, "largest_move_of_a_sheet_atom_A": 0.26, "cell_moment_muB": {"r²SCAN+rVV10": 1.0, "HSE06+rVV10": 1.0, "rev-vdW-DF2": 1.0, "RPBE": 1.0}, "highest_filled_and_lowest_empty_level_from_the_upper_vacuum_eV": {"r²SCAN+rVV10": [-4.54, -3.55], "HSE06+rVV10": [-5.23, -2.89]}}, "structures": {"about": "Cartesian positions in Å, from r²SCAN+rVV10, of the guest and of 24 of the sheet's atoms about its way.", "cell": [[14.996, 0.0, 0.0], [-7.498, 12.987, 0.0], [0.0, 0.0, 14.0]], "empty": ["B -1.00 2.13 0.00", "N -1.22 3.57 0.00", "B 2.49 -4.29 0.00", "B 1.34 -1.93 0.00", "N 2.48 -2.84 0.00", "B 2.34 -0.19 0.00", "N 3.70 -0.73 0.00", "B 1.00 2.13 0.00", "N 2.26 1.31 0.00", "B 0.00 4.34 0.00", "N 1.22 3.57 0.00", "B 3.76 -2.17 0.00", "B 4.96 -0.01 0.00", "B 3.61 2.09 0.00", "N -3.70 -0.73 0.00", "B -2.49 -4.29 0.00", "B -3.76 -2.17 0.00", "N -2.48 -2.84 0.00", "B -2.34 -0.19 0.00", "B -3.61 2.09 0.00", "N -2.26 1.31 0.00", "B 0.00 -4.17 0.00", "B -1.34 -1.93 0.00", "N 0.00 -2.61 0.00"], "landing_from_above": ["Rh 0.38 -0.22 0.01", "B -1.06 2.12 0.00", "N -1.21 3.57 0.00", "B 2.47 -4.30 0.01", "B 1.17 -2.10 0.01", "N 2.44 -2.84 0.01", "B 2.40 0.04 0.01", "N 3.68 -0.69 0.01", "B 1.14 2.15 0.00", "N 2.45 1.49 0.00", "B 0.01 4.34 0.00", "N 1.23 3.60 0.00", "B 3.69 -2.13 0.01", "B 4.96 0.01 0.00", "B 3.73 2.19 0.00", "N -3.69 -0.74 0.00", "B -2.50 -4.32 -0.01", "B -3.76 -2.18 0.00", "N -2.50 -2.87 0.00", "B -2.36 -0.14 0.00", "B -3.64 2.10 0.00", "N -2.32 1.34 0.00", "B -0.03 -4.32 0.00", "B -1.30 -2.06 0.00", "N -0.06 -2.86 0.00"]}, "run_times": ["relaxation with r²SCAN+rVV10 in our DFT code (2 atoms): 4 s on 8 vCPUs (AMD EPYC).", "starting structures, relaxed by the learned potential PET-MAD-S 1.6 (68 atoms): 52 s on 4 vCPUs (AMD EPYC).", "r²SCAN+rVV10 relaxations in our DFT code, with searches for lower electronic states, 22 runs (68 to 69 atoms): 28 to 143 s each on 16 vCPUs (AMD EPYC).", "a search for resting places and paths, by the learned potential PET-MAD-S 1.6 (69 atoms): 156 s on 8 vCPUs (AMD EPYC).", "single points in our DFT code, with searches for lower electronic states, by r²SCAN+rVV10, rev-vdW-DF2, RPBE, 3 runs (1 to 69 atoms): 40 to 133 s each on 16 vCPUs (AMD EPYC).", "HSE06+rVV10 single point in our DFT code, started from r²SCAN+rVV10's, with searches for lower electronic states (69 atoms): 262 s on 16 vCPUs (AMD EPYC).", "HSE06+rVV10 single point in our DFT code, started from r²SCAN+rVV10's, with searches for lower electronic states, 2 runs (1 to 68 atoms): 14 to 24 s each on one H200.", "r²SCAN+rVV10 relaxation of the solid metal in our DFT code (1 atoms): 10 s on 8 vCPUs (AMD EPYC)."]}